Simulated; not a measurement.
{"formula": "CuBSeS", "space_group": "Cc", "property": "point defect", "of": {"defect": "Mg on Cu's site"}, "method": {"name": "HSE06 supercell at one k-point, with the atoms held where r²SCAN left them after a search in PBEsol, and corrected for its size", "program": "VASP 6.6.1, with our DFT code for the band gap and the permittivities, and pydefect 0.10.1 for the correction"}, "notes": ["Charges from +1 to −1 were calculated, in a supercell of 64 atoms whose images lie 10.3 Å apart. There, at one mean-value k-point, away from Γ, VASP relaxed eleven defect structures with PBEsol, and then, with r²SCAN, the best at each charge that the defect held. A relaxation stops, often at its first step in the second functional, once it is predicted to gain under 4 meV more in the first or 8 meV in the second, and that gain is counted. One that runs out of steps may have up to 50 meV left. The size correction (after Kumagai and Oba) uses a static permittivity of 9.3 to 9.8 by axis.", "This Mg has its usual valence at a charge of +1, so at −1 the last electrons may be trapped on the host's atoms beside it, or lie in its own 3s shell. Only the nearest neighbours are listed, so longer bonds may be left out.", "The remaining notes are on the crystal's structure and ground state.", "r²SCAN puts Cu's and Ag's filled d levels too high, so such a compound's gap is typically 0.6 to 1.1 eV too narrow, and can close."], "values": {"host_band_gap_eV": 2.37, "stable_charges": [1, -1], "transition_levels": [{"charges": "+1/-1", "above_valence_band_eV": 2.01, "below_conduction_band_eV": 0.36}]}, "structure": {"cell": {"a": 7.272, "b": 7.272, "c": 5.846, "beta": 127.08}, "sites": [["Cu", "4a", 0, 0.137, 0], ["B", "4a", 0.0228, 0.385, 0.5011], ["Se", "4a", 0.165, 0.1479, 0.7502], ["S", "4a", 0.1161, 0.4019, 0.2516]], "relaxed_in": "r²SCAN", "starting_structure": "a calculated one from the Open Quantum Materials Database"}, "ground_state": {"method": "r²SCAN", "program": "our DFT code", "energy_above_hull_meV_per_atom": 35, "magnetic_order": "none"}, "notes_on_the_results": {"notes": ["VASP then ran HSE06 on three of the defect's structures and on the perfect cell, with the atoms held. Those are the states that were stable in r²SCAN or might become so, and the hybrid hasn't tested any other charge. The valence-band top is the perfect cell's highest level, moved by r²SCAN's step from its k-point to the true top, and the gap of 2.4 eV is HSE06's by our DFT code.", "As the Fermi level rises through the gap, the defect's charge goes from +1 to −1. (+1/−1) lies 2.01 eV above the valence-band top and 0.36 eV below the conduction-band bottom. It takes more than one electron at once (negative U), and there the charge 0 lies 0.30 eV higher by a hydrogen-like estimate.", "Counting from the valence-band top, the study from r²SCAN's energies, in the same gap, has (+1/−1) at 1.94 eV.", "At a charge of +1, it has 2 S at 2.38 Å and 2 Se at 2.49 Å, where Cu had 2 S at 2.26 Å and 2 Se at 2.39 Å. At a charge of −1, it has 2 S at 2.40 to 2.45 Å, 1 B at 2.44 Å, 2 Se at 2.52 to 2.59 Å and 1 Cu at 2.55 Å, where Cu had 2 S at 2.26 Å and 2 Se at 2.39 Å, and one B atom has moved 1.1 Å towards the defect's site.", "At a charge of −1 the extra electrons spread widely from each of the search's usual starting structures that settled in PBEsol, whose conduction band lies too low. So four distorted starting structures were relaxed again at a k-point where that band lies 0.45 eV higher. The lowest structure that kept those electrons localised was relaxed in r²SCAN at the usual k-point, and kept them there too."], "on_the_method": {"known_error": "Twenty donors' levels were 0.13 eV from measured ones on average, but the eight deeper than 0.1 eV were 0.3 off and the worst 1.2."}}, "run_times": {"this_property": ["Our DFT code, r²SCAN single point (8 atoms, 75 k-points): 12 s on 4 vCPUs (AMD EPYC).", "Our DFT code, HSE06 single point with band energies (8 atoms, 75 k-points, bands at 2 k-points): 49 s on 16 vCPUs (AMD EPYC).", "Our DFT code, r²SCAN single point with band energies (8 atoms, 150 k-points, bands at 4 k-points): 15 s on 4 vCPUs (AMD EPYC).", "Our DFT code, r²SCAN DFPT Γ-point phonons, permittivity and Born charges with their ground state (8 atoms, 120 k-points, further k-points of its own for the field's response): 44 s on 16 vCPUs (AMD EPYC).", "pydefect, finite-size charge corrections, 13 runs: 2 to 3 s each on 4 vCPUs, summing to 29 s.", "Its runs, timed or not, include those on the perfect crystal, and the semilocal search for the defect's structures."]}}